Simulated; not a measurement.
{"formula": "Li2MgBr4", "space_group": "Cmmm", "property": "point defect", "of": {"defect": "Cu on Mg's site"}, "method": {"name": "DD-RSH-CAM supercell at one k-point, with the atoms held where r²SCAN left them after a search in PBEsol, and corrected for its size", "program": "VASP 6.6.1, with our DFT code for the band gap and the permittivities, and pydefect 0.10.1 for the correction", "known_error": "Only four levels of V to Ni in semiconductors were checked, which were 0.5 eV from measured ones on average and up to 1.2."}, "notes": ["Charges from +1 to −3 were calculated, in a supercell of 56 atoms whose images lie 11.0 Å apart. There, at one mean-value k-point, away from Γ, VASP relaxed 19 defect structures with PBEsol, and then, with r²SCAN, the best at each charge that the defect held. A relaxation stops, often at its first step in the second functional, once it is predicted to gain under 4 meV more in the first or 8 meV in the second, and that gain is counted. One that runs out of steps may have up to 50 meV left. The size correction (after Kumagai and Oba) uses a static permittivity of 9.3 to 10.4 by axis.", "Where Cu has a partly filled d or f shell, its levels are less sure, since its structures and spins come from semilocal functionals, and a hybrid too can misplace such a shell.", "Each charge's spin was chosen at a k-point that splits degenerate levels, and in PBEsol unless another came close there, so a higher one may be the true one. Only the nearest neighbours are listed, so longer bonds may be left out.", "The remaining notes are on the crystal's structure and ground state.", "The gap of a halide in r²SCAN is typically 25 to 35% too narrow, by our tests."], "caution": "The crystal's structure or ground state is in some doubt; see the notes after the results.", "structure": {"cell": {"a": 7.791, "b": 11.025, "c": 3.864}, "sites": [["Li", "4e", 0.25, 0.25, 0], ["Mg", "2c", 0.5, 0, 0.5], ["Br", "4g", 0.2615, 0, 0], ["Br", "4j", 0, 0.2579, 0.5]], "relaxed_in": "r²SCAN", "starting_structure": "a calculated one from the Materials Project"}, "values": {"host_band_gap_eV": 7.46, "stable_charges": [1, 0, -1, -3], "transition_levels": [{"charges": "+1/0", "above_valence_band_eV": 0.66, "below_conduction_band_eV": 6.81}, {"charges": "0/-1", "above_valence_band_eV": 4.1, "below_conduction_band_eV": 3.36}, {"charges": "-1/-3", "above_valence_band_eV": 6.86, "below_conduction_band_eV": 0.6}]}, "ground_state": {"method": "r²SCAN", "program": "our DFT code", "energy_above_hull_meV_per_atom": 2, "magnetic_order": "none"}, "notes_on_the_results": {"notes": ["VASP then ran DD-RSH-CAM on five of the defect's structures and on the perfect cell, with the atoms held. Those are the states that were stable in r²SCAN or might become so, with any other spin that lay lowest in PBEsol but that neither of the two could hold, and the hybrid hasn't tested any other charge. The valence-band top is the perfect cell's highest level, moved by r²SCAN's step from its k-point to the true top, and the gap of 7.5 eV is DD-RSH-CAM's by our DFT code. DD-RSH-CAM's share of exact exchange falls from 100% at short range to 32% at long range, which is the inverse of the crystal's electronic permittivity, and is half way between at 0.4 Å.", "As the Fermi level rises through the gap, the defect's charge goes from +1 to 0, then −1, then −3. (+1/0) lies 0.66 eV above the valence-band top and 6.81 eV below the conduction-band bottom. (0/−1) lies 4.10 eV above the valence-band top and 3.36 eV below the conduction-band bottom. (−1/−3) lies 6.86 eV above the valence-band top and 0.60 eV below the conduction-band bottom. It takes more than one electron at once (negative U), and there the charge −2 lies 0.68 eV higher.", "Counting from the valence-band top, the study from r²SCAN's energies, in HSE06's gap of 5.8 eV, has (+1/0) at 0.98 eV; (0/−1) at 2.52 eV; (−1/−3) at 5.57 eV. That puts (+1/0) 4.82 eV, (0/−1) 3.28 eV and (−1/−3) 0.23 eV below HSE06's conduction-band bottom.", "At a charge of −1, it has 6 Br at 2.69 to 2.73 Å, where Mg had 6 Br at 2.68 Å. At a charge of 0, with one unpaired electron and 89% of the atoms' spin on one Cu, it has 6 Br at 2.52 to 2.87 Å, where Mg had 6 Br at 2.68 Å. At a charge of −3, it has 1 Br at 2.42 Å, 4 Li at 2.49 to 2.92 Å and 1 Mg at 2.51 Å, where Mg had 6 Br at 2.68 Å (of which 5 Br are now 3.18 to 3.88 Å away), and lies 0.9 Å off the site, and 2 Li atoms have moved 2.3 Å towards the defect's site. At a charge of +1, with two unpaired electrons and 49% of the atoms' spin on one Cu, it has 6 Br at 2.56 Å, where Mg had 6 Br at 2.68 Å.", "The remaining notes are on the crystal's structure and ground state.", "Learned potentials relaxed some other structures of this formula and put them higher, and DFT didn't calculate them, so one may still be lower."]}, "run_times": {"this_property": ["Our DFT code, r²SCAN DFPT permittivity and Born charges with their ground state (7 atoms, 54 k-points, further k-points of its own for the field's response): 16 s on 4 vCPUs (AMD EPYC).", "Our DFT code, RPA@r²SCAN dielectric matrix at one q-point with its ground state (7 atoms, 2 k-points, 692 empty bands, 150 eV screening cutoff): 10 s on 16 vCPUs (Intel Xeon).", "Our DFT code, DD-RSH-CAM single point (7 atoms, 45 k-points): 27 s on 16 vCPUs (Intel Xeon).", "Our DFT code, DD-RSH-CAM's screened stand-in single point with band energies (7 atoms, 45 k-points, bands at 1 k-point): 19 s on 16 vCPUs (Intel Xeon).", "Our DFT code, r²SCAN single point (7 atoms, 54 k-points): 5 s on 4 vCPUs (Intel Xeon).", "Our DFT code, HSE06 single point with band energies (7 atoms, 45 k-points, bands at 1 k-point): 10 s on 16 vCPUs (Intel Xeon).", "Our DFT code, r²SCAN single point with band energies (7 atoms, 128 k-points, bands at 4 k-points): 6 s on 4 vCPUs (Intel Xeon).", "Our DFT code, r²SCAN DFPT Γ-point phonons, permittivity and Born charges with their ground state (7 atoms, 54 k-points, further k-points of its own for the field's response): 15 s on 16 vCPUs (AMD EPYC).", "pydefect, finite-size charge corrections, 25 runs: 2 to 3 s each on 4 vCPUs, summing to 64 s.", "Its runs, timed or not, include those on the perfect crystal, and the semilocal search for the defect's structures."]}}